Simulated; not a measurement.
{"formula": "CaCu2V2O8", "space_group": "P2_1/c", "property": "relaxed structure and formation energy", "method": {"name": "r²SCAN+U (U = 3 eV on Cu and 1 eV on V)", "program": "dft", "known_error": "On oxides, oxysalts and halides of mono- and divalent Cu in our tests, each left out of the fit of its elements' energies, it missed measured formation enthalpies by 0.02 eV per atom on average. Its competing phases and elements may have used any of our builds. Put on one zero, their energies agreed within 0.13 meV per atom in nine of ten, but about one magnetic run in fifty ended in another state."}, "notes": ["The hull is built from a list of measured and predicted phases of these elements, in the same method. Most of those were relaxed by a learned potential and then loosely by DFT, which in a few left the potential's cell as it was.", "The energies of the metals with a U, and of O₂, F₂ and Cl₂, each have a shift that is fitted to measured formation enthalpies.", "A label such as Cu1 counts that element's sites, in the structure's order.", "The formation energy is relative to fcc Ca, Cu's fitted energy, V's fitted energy and O₂'s fitted energy.", "In our tests on ten oxides and oxychlorides of divalent Cu, the gap in r²SCAN with a U missed measured ones by 0.4 eV on average, and was from 1.0 too narrow to 0.4 too wide.", "r²SCAN+U can choose the wrong magnetic order, or give one to a crystal that really has none."], "caution": "Some of these results are doubtful; see the notes after them.", "values": {"formation_energy_eV_per_atom": -2.104, "energy_above_hull_meV_per_atom": 17, "band_gap_eV": 1.96, "gap_is_direct": false, "least_direct_gap_eV": 2.0, "density_g_per_cm3": 3.89, "volume_Å3_per_atom": 13.03, "magnetic_order": "antiferromagnetic", "kind_of_order_is_decided_in_this_method": false, "net_moment_μB_per_formula_unit": 0.0, "dimensions_of_bonding": 3, "is_polar": false, "nearest_neighbours_Å": {"V–O": 1.68, "Cu–O": 1.91, "Ca–O": 2.29}, "neighbours": {"Ca": "7 O at 2.29 to 2.70 Å", "Cu1": "5 O (4 at 1.91 to 1.98 and 1 at 2.54 Å)", "Cu2": "4 O at 1.91 to 1.96 Å [CuO₄, with angles of 87 to 165°]", "V1 and V2": "4 O at 1.68 to 1.76 Å [VO₄ tetrahedron, angles 102 to 114°]", "O1, O2, O3 and O7": "1 V at 1.70 to 1.74 Å, 1 Cu at 1.91 to 1.96 Å (V–O–Cu 109 to 134°) and 1 Ca at 2.29 to 2.43 Å", "O4": "1 V at 1.68 Å, 2 Ca at 2.30 and 2.42 Å and 1 Cu at 2.54 Å", "O5": "1 V at 1.69 Å and 1 Cu at 1.94 Å (V–O–Cu 151°)", "O6": "1 V at 1.76 Å and 2 Cu at 1.93 and 1.98 Å", "O8": "1 V at 1.71 Å, 1 Cu at 1.93 Å (V–O–Cu 135°) and 1 Ca at 2.70 Å"}, "shortest_distances_of_other_pairs_Å": {"Cu–V": 2.99, "Ca–V": 3.25, "Ca–Cu": 3.27, "Cu–Cu": 3.39, "Ca–Ca": 3.69, "V–V": 3.97}, "lowest_mixture_of_other_formulas": [{"formula": "Cu3V2O8", "space_group": "P2_1/c", "share_of_atoms": 0.5, "formation_energy_eV_per_atom": -1.643, "structure_is_from": "the Materials Project"}, {"formula": "Ca2V2O7", "space_group": "P-1", "share_of_atoms": 0.423, "formation_energy_eV_per_atom": -2.925, "structure_is_from": "the Materials Project"}, {"formula": "CuO", "space_group": "C2/c", "share_of_atoms": 0.077, "formation_energy_eV_per_atom": -0.813, "structure_is_from": "the Materials Project"}], "energy_above_that_mixture_meV_per_atom": 17}, "structure": {"cell": {"a": 6.526, "b": 8.666, "c": 12.054, "beta": 96.53}, "sites": [["Ca", "4e", 0.159, 0.1724, 0.4813], ["Cu", "4e", 0.246, 0.6813, 0.8499], ["Cu", "4e", 0.4026, 0.0541, 0.8624], ["V", "4e", 0.0814, 0.0361, 0.1686], ["V", "4e", 0.3899, 0.5951, 0.1384], ["O", "4e", 0.0125, 0.2232, 0.1315], ["O", "4e", 0.113, 0.0911, 0.8818], ["O", "4e", 0.1237, 0.0212, 0.3109], ["O", "4e", 0.1799, 0.5931, 0.0439], ["O", "4e", 0.3048, 0.506, 0.6161], ["O", "4e", 0.3362, 0.6305, 0.2761], ["O", "4e", 0.452, 0.2351, 0.403], ["O", "4e", 0.5171, 0.5884, 0.8715]], "relaxed_in": "r²SCAN+U (U = 3 eV on Cu and 1 eV on V)", "before_relaxation": {"source": "a calculated one from the Materials Project", "space_group": "P2_1/c", "cell": {"a": 6.613, "b": 8.788, "c": 12.361, "beta": 93.2}, "sites": [["Ca", "4e", 0.1348, 0.1672, 0.4633], ["Cu", "4e", 0.238, 0.6832, 0.852], ["Cu", "4e", 0.3938, 0.0522, 0.8665], ["V", "4e", 0.0925, 0.0371, 0.159], ["V", "4e", 0.3943, 0.591, 0.141], ["O", "4e", 0.0192, 0.2251, 0.1227], ["O", "4e", 0.1031, 0.0892, 0.887], ["O", "4e", 0.122, 0.0185, 0.2992], ["O", "4e", 0.1945, 0.5846, 0.0427], ["O", "4e", 0.3224, 0.5028, 0.6038], ["O", "4e", 0.3302, 0.6267, 0.2789], ["O", "4e", 0.44, 0.2332, 0.3954], ["O", "4e", 0.4969, 0.587, 0.8668]]}}, "notes_on_the_results": {"notes": ["DFT reaches this structure both by itself and after a learned potential has taken the relaxation's first steps. No distortion of lower symmetry was looked for, except any that an order of spins or orbitals brings, so the crystal may be unstable against one.", "Through its 7 O, Ca shares edges with 1 Ca, 3 Cu and 1 V, and corners with 1 Cu and 5 V. Through its 5 O, Cu1 shares edges with 2 Ca, and corners with 1 Ca, 1 Cu (Cu–O–Cu 120°) and 5 V. Through its 4 O, Cu2 shares an edge with 1 Ca, and corners with 1 Cu (Cu–O–Cu 120°) and 4 V. Through its 4 O, V1 shares corners with 3 Ca and 4 Cu. Through its 4 O, V2 shares an edge with 1 Ca, and corners with 2 Ca and 5 Cu.", "No other structure of this formula was found to lie lower.", "The magnetic order is undecided, since the lowest states are too close to rank with confidence.", "The gap depends on the order: in r²SCAN+U and on the same k-points, another state, with a net moment of 0.5 μB per formula unit, has a gap that is 0.06 eV narrower.", "Occupations of the d shells' natural orbitals, out of 1 for each spin, with U = 3 eV on Cu and 1 eV on V: Cu1, majority 0.99 × 4, 0.98 and minority 0.99 × 3, 0.98, 0.32; Cu2, majority 0.99 × 3, 0.98 × 2 and minority 0.99 × 3, 0.98, 0.34; V1, majority 0.35 × 2, 0.34, 0.30, 0.29 and minority 0.36, 0.35, 0.32, 0.30, 0.29; V2, majority 0.36, 0.35, 0.33, 0.30, 0.29 and minority 0.36, 0.35, 0.34, 0.30, 0.27.", "The electrons with a U may settle in several states, and this is the lowest that a search found in this cell.", "The band gap is indirect, from Γ to the zone-boundary point k = (0.5, 0, 0). The least direct gap lies at the zone-boundary point k = (0.5, 0, 0). Here k is in the reciprocal axes of the conventional cell."]}, "run_times": {"relaxation_and_ground_state": ["The learned potential PET-OMat, first guess at the structure, which DFT may not use (52 atoms): 14 s on 4 vCPUs (AMD EPYC).", "r²SCAN+U single point, 6 runs (52 atoms, spin-polarised): from 58 s (16 k-points) to 2.7 min (12 k-points, light settings) on 4 vCPUs, summing to 12 min.", "r²SCAN+U single point, 2 runs (52 atoms, spin-polarised): 36 s (18 k-points) and 2.0 min (75 k-points) on 16 vCPUs (AMD EPYC).", "r²SCAN+U search for the lowest filling of the orbitals, 3 runs (52 atoms, 4 k-points, spin-polarised, light settings): 62 s to 7.6 min each on 4 vCPUs, summing to 16 min.", "r²SCAN+U relaxation (52 atoms, 16 k-points, spin-polarised, 7 steps): 53 s on 16 vCPUs (AMD EPYC).", "r²SCAN+U relaxation (52 atoms, 12 k-points, spin-polarised, 6 steps): 6 s on one H100 GPU.", "r²SCAN+U single point, 54 runs: from 13 s (52 atoms, 16 k-points, light settings) to 3.6 min (52 atoms, 75 k-points, spin-polarised) on 16 vCPUs, summing to 41 min.", "r²SCAN+U single point with band energies, 2 runs (52 atoms, 75 k-points, spin-polarised): 1.9 min (bands at 21 k-points) and 3.2 min (bands at 68 k-points) on 16 vCPUs (AMD EPYC).", "r²SCAN+U single point with band energies (52 atoms, 75 k-points, bands at 10 k-points, spin-polarised): 7 s on one H100 GPU.", "Together these used 15 vCPU-hours and 13 s of an H100."]}}